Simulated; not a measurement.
{"material": "amorphous Ti₀.₆Y₀.₄O₁.₈ on monolayer WS₂", "family": "amorphous insulators on monolayer channels", "design": {"channel": "WS2", "host": "Ti", "guest": "Y", "share": 0.4, "nitrogen": 0}, "what": "one periodic stack of amorphous Ti₀.₆Y₀.₄O₁.₈ and monolayer WS₂, with two interfaces", "formula": "Ti24W12Y16H8O76S24", "method": "A stack is periodic, with one perfect trigonal prismatic sheet of 12 formula units between the two faces of a film of the insulator. The film was melted and quenched alone by the learned potential PET-MAD, with every mass set to 25 u, and four hydrogens on each face, which extra anions balance (two H₂O in an oxide). Restraints kept it within 21 Å, the anions apart, and each hydrogen on an anion near its face. That potential, with D3's dispersion, laid the sheet on the film and set the stack's height. Then r²SCAN+rVV10 relaxed its atoms for up to about eight steps at Γ, and r²SCAN at one other k-point lined up the sheet and the film's middle by the potentials at their atoms. The insulator's edges are medians over 6 cells of the glass alone, which PET-MAD quenched and r²SCAN relaxed. They are from PBE0 with 1/ε∞ of exact exchange, in one snapshot of PET-MAD's zero-point and 300 K vibrations. The sheet is cut from the 2H crystal, as r²SCAN+rVV10 relaxes that. Its edges are the free sheet's in HSE06, each moved as spin–orbit coupling moves r²SCAN's. The code is our DFT code, but for the crystal, the spin–orbit shifts and the glass's ε∞, which are VASP's.", "check_against_measurements": {"summary": "This method failed its check, against 20 barriers for holes by photoemission on MoS₂ and WS₂ of one or more layers. A change of insulator was 1.31 eV off (root mean square), where 0.5 was allowed and predicting no change gives 1.28. The values were 1.0 eV off, and the worst, one each of TiO₂ and ZnO, 2.5 eV. Three changes of channel on silica were 0.95 eV off, against 0.57. Six conduction edges by internal photoemission were from 0.4 eV too low to 1.4 eV too high. These figures are from before hydrogen was tethered to the anions in the melt. The channel's gap, which the barrier for electrons subtracts, is unchecked, as are the density, the permittivity and the bonds.", "properties": {}}, "caveats": ["The barriers rest on the dipoles of the film's faces, which the potential and the assumed amount of hydrogen set, and the standard errors leave that out. The potential feels no long-range field, and nothing keeps a film unpolarised. So a stack's barriers are for the film's middle, between faces whose own can differ by 2 eV. An insulator that is grown on a sheet may meet it quite differently, and its screening of the sheet's gap isn't included.", "A stack has a gap if r²SCAN gives it over 0.3 eV at its one k-point. The others are averaged in, and the mean is unsound if they are the majority.", "By our own rule, a cell is partly crystallised if its cations' strongest Bragg peak is over half a perfect crystal's. Glassy ones have 0.15 to 0.4 of it, and some lie between.", "The hybrid's gaps of these glasses can miss those of real films by about 2 eV either way. Silica's is 9.9 eV against a measured 8.9 (Afanas'ev and Stesmans, 2000).", "The quick quench leaves defects in some films, such as molecules of water, or silicon with under four anions."], "this_stack": {"electron_barrier_ev": 1.326, "hole_barrier_ev": 1.67, "r2scan_gap_at_one_k_point_ev": 2.46}, "mean_of_all_stacks": {"electron_barrier_ev": 1.082, "hole_barrier_ev": 1.915, "percent_with_a_gap": 100.0}, "partly_crystallised": false, "strongest_bragg_peak_of_the_cations": 0.187, "closest_pair_across_without_hydrogen": {"atoms": "S–O", "angstrom": 2.89}, "hydrogens_on_no_anion": 0, "oxygens_with_two_or_more_hydrogens": 1, "quench_ps": 14.7, "structure_from_learned_potential": {"lattice_angstrom": [[10.97, 0.0, 0.0], [-5.485, 9.5, 0.0], [0.0, 0.0, 24.251]], "sites_fractional": [["W", 0.1769, 0.6897, 0.0652], ["S", 0.8442, 0.3555, 0.0007], ["S", 0.8459, 0.3576, 0.1286], ["W", 0.344, 0.0241, 0.0649], ["S", 0.011, 0.6897, 0.0008], ["S", 0.0104, 0.6891, 0.1297], ["W", 0.1763, 0.1896, 0.0658], ["S", 0.8443, 0.8571, 0.0011], ["S", 0.8436, 0.8551, 0.1301], ["W", 0.3439, 0.5229, 0.0652], ["S", 0.0085, 0.1871, 0.0019], ["S", 0.0106, 0.1902, 0.1304], ["W", 0.5105, 0.8563, 0.0652], ["S", 0.1771, 0.5231, 0.0012], ["S", 0.1775, 0.5231, 0.1296], ["W", 0.5104, 0.3561, 0.0652], ["S", 0.1765, 0.0234, 0.0016], ["S", 0.177, 0.0233, 0.1297], ["W", 0.6777, 0.6895, 0.0649], ["S", 0.3428, 0.3557, 0.0011], ["S", 0.3438, 0.3569, 0.1297], ["W", 0.843, 0.0219, 0.0664], ["S", 0.51, 0.6895, 0.0007], ["S", 0.5112, 0.689, 0.1288], ["W", 0.6771, 0.1895, 0.0654], ["S", 0.3439, 0.8561, 0.0006], ["S", 0.3427, 0.8581, 0.1283], ["W", 0.8442, 0.523, 0.0649], ["S", 0.5114, 0.1899, 0.0008], ["S", 0.5105, 0.1902, 0.1297], ["W", 0.01, 0.8557, 0.0655], ["S", 0.6772, 0.5224, 0.0006], ["S", 0.6778, 0.5228, 0.1295], ["W", 0.0109, 0.3555, 0.0651], ["S", 0.6775, 0.0229, 0.0014], ["S", 0.6755, 0.023, 0.1307], ["Ti", 0.8467, 0.4449, 0.6648], ["Ti", 0.0773, 0.6174, 0.4675], ["O", 0.7752, 0.2672, 0.4664], ["O", 0.5397, 0.1244, 0.7663], ["O", 0.2249, 0.069, 0.5129], ["O", 0.1354, 0.3004, 0.3522], ["O", 0.4625, 0.3495, 0.7271], ["O", 0.2646, 0.0484, 0.7762], ["O", 0.0809, 0.0274, 0.3418], ["Y", 0.4918, 0.8577, 0.7503], ["O", 0.854, 0.4788, 0.7433], ["O", 0.7061, 0.9977, 0.7967], ["O", 0.053, 0.8224, 0.6812], ["Ti", 0.1413, 0.4622, 0.651], ["O", 0.1053, 0.22, 0.483], ["Ti", 0.3043, 0.3653, 0.3092], ["O", 0.2839, 0.9979, 0.3749], ["O", 0.4814, 0.6449, 0.7574], ["O", 0.9899, 0.9324, 0.4585], ["Y", 0.4073, 0.8962, 0.3997], ["Ti", 0.3687, 0.467, 0.7404], ["O", 0.3763, 0.4265, 0.4561], ["Y", 0.5518, 0.4422, 0.64], ["O", 0.4803, 0.1145, 0.2884], ["O", 0.6409, 0.7272, 0.4421], ["O", 0.4179, 0.0169, 0.5486], ["O", 0.7827, 0.5942, 0.6629], ["O", 0.2612, 0.5748, 0.5943], ["O", 0.8544, 0.906, 0.7268], ["O", 0.6243, 0.2567, 0.5563], ["Y", 0.9228, 0.7353, 0.5944], ["O", 0.4163, 0.8216, 0.6548], ["O", 0.6691, 0.2923, 0.6689], ["O", 0.6934, 0.0453, 0.6892], ["Ti", 0.8253, 0.3326, 0.5438], ["O", 0.0134, 0.462, 0.5167], ["O", 0.1263, 0.3437, 0.8994], ["O", 0.976, 0.3295, 0.7995], ["Y", 0.0662, 0.8057, 0.3433], ["O", 0.2145, 0.4926, 0.2765], ["O", 0.5299, 0.4312, 0.5469], ["O", 0.9811, 0.9918, 0.5852], ["Y", 0.5738, 0.0673, 0.6203], ["O", 0.8419, 0.3367, 0.3409], ["O", 0.4724, 0.654, 0.5264], ["Y", 0.7615, 0.2159, 0.7506], ["Ti", 0.9938, 0.0479, 0.513], ["O", 0.3893, 0.7496, 0.2273], ["O", 0.8007, 0.7675, 0.8228], ["Y", 0.2107, 0.4426, 0.5135], ["O", 0.2411, 0.8049, 0.4691], ["O", 0.0747, 0.5888, 0.6668], ["O", 0.8848, 0.1017, 0.2765], ["O", 0.683, 0.5272, 0.4438], ["Ti", 0.8111, 0.4425, 0.2918], ["Ti", 0.6423, 0.8356, 0.5097], ["O", 0.3636, 0.0273, 0.6734], ["Ti", 0.7322, 0.0902, 0.4417], ["O", 0.94, 0.3255, 0.6776], ["Y", 0.6472, 0.324, 0.4078], ["Ti", 0.9821, 0.1162, 0.3359], ["Ti", 0.2413, 0.9144, 0.5279], ["O", 0.9978, 0.6066, 0.4025], ["O", 0.1043, 0.2973, 0.5958], ["O", 0.2635, 0.718, 0.3418], ["O", 0.5679, 0.9242, 0.4631], ["Y", 0.6918, 0.1017, 0.3057], ["O", 0.6804, 0.4614, 0.329], ["Ti", 0.4595, 0.7129, 0.6071], ["O", 0.8124, 0.1923, 0.5832], ["O", 0.4615, 0.2263, 0.4604], ["Ti", 0.4516, 0.2171, 0.5368], ["Y", 0.6437, 0.6274, 0.3651], ["Ti", 0.5387, 0.5388, 0.4887], ["O", 0.286, 0.2422, 0.2597], ["Ti", 0.0924, 0.2749, 0.829], ["Ti", 0.2198, 0.8335, 0.6678], ["O", 0.0027, 0.0803, 0.8289], ["O", 0.9654, 0.6975, 0.5025], ["O", 0.8624, 0.7553, 0.379], ["O", 0.1425, 0.9473, 0.8742], ["O", 0.7659, 0.7512, 0.5289], ["O", 0.7332, 0.2875, 0.2408], ["O", 0.8552, 0.4856, 0.5887], ["O", 0.6105, 0.8921, 0.5772], ["Ti", 0.3245, 0.1061, 0.3055], ["Ti", 0.2251, 0.8765, 0.8077], ["O", 0.3671, 0.2204, 0.6054], ["Y", 0.8788, 0.7094, 0.7414], ["O", 0.0428, 0.7219, 0.8019], ["O", 0.5408, 0.8606, 0.3265], ["O", 0.5574, 0.6493, 0.6388], ["Ti", 0.4132, 0.1551, 0.7338], ["Ti", 0.3944, 0.7022, 0.2987], ["O", 0.2553, 0.7904, 0.739], ["O", 0.2666, 0.3636, 0.8006], ["Ti", 0.8371, 0.947, 0.7957], ["O", 0.8336, 0.0819, 0.3832], ["O", 0.1579, 0.8109, 0.5887], ["Y", 0.8936, 0.0916, 0.648], ["O", 0.6045, 0.1051, 0.3887], ["O", 0.1924, 0.93, 0.267], ["O", 0.9798, 0.5968, 0.2901], ["O", 0.185, 0.5433, 0.4372], ["O", 0.0997, 0.1506, 0.6868], ["Ti", 0.2112, 0.2331, 0.632], ["O", 0.2168, 0.5006, 0.7208], ["O", 0.3825, 0.2833, 0.3547], ["O", 0.3612, 0.8548, 0.8315], ["Y", 0.2478, 0.1727, 0.428], ["Y", 0.0853, 0.4902, 0.3542], ["O", 0.4514, 0.5649, 0.3149], ["Ti", 0.8501, 0.7408, 0.4603], ["Y", 0.0734, 0.5549, 0.7632], ["O", 0.814, 0.0211, 0.4961], ["O", 0.3249, 0.4105, 0.6595], ["H", 0.235, 0.8913, 0.2431], ["H", 0.1842, 0.49, 0.239], ["H", 0.6475, 0.2627, 0.2208], ["H", 0.4582, 0.8339, 0.2097], ["H", 0.2194, 0.3776, 0.9139], ["H", 0.8443, 0.7598, 0.856], ["H", 0.176, 0.9785, 0.9112], ["H", 0.1064, 0.0072, 0.8594]]}, "structure_after_r2scan": {"lattice_angstrom": [[10.97, 0.0, 0.0], [-5.485, 9.5, 0.0], [0.0, 0.0, 24.251]], "sites_fractional": [["W", 0.1797, 0.7376, 0.0664], ["S", 0.8467, 0.404, 0.0017], ["S", 0.8482, 0.4061, 0.1308], ["W", 0.3466, 0.0724, 0.0664], ["S", 0.0137, 0.7384, 0.0016], ["S", 0.0136, 0.7379, 0.1314], ["W", 0.1794, 0.2381, 0.0673], ["S", 0.8473, 0.9057, 0.0021], ["S", 0.8468, 0.9032, 0.1318], ["W", 0.3471, 0.5716, 0.0666], ["S", 0.011, 0.2352, 0.003], ["S", 0.0134, 0.2385, 0.1324], ["W", 0.5136, 0.9045, 0.0665], ["S", 0.1799, 0.5709, 0.0017], ["S", 0.1796, 0.5706, 0.131], ["W", 0.5138, 0.405, 0.0669], ["S", 0.1795, 0.0726, 0.0021], ["S", 0.1799, 0.0712, 0.1317], ["W", 0.6808, 0.738, 0.0663], ["S", 0.3467, 0.4043, 0.0025], ["S", 0.3471, 0.4055, 0.1317], ["W", 0.8463, 0.0706, 0.0679], ["S", 0.5138, 0.7382, 0.0016], ["S", 0.5151, 0.7378, 0.1308], ["W", 0.6803, 0.238, 0.0671], ["S", 0.3467, 0.905, 0.0018], ["S", 0.3463, 0.9062, 0.1303], ["W", 0.8475, 0.5717, 0.0663], ["S", 0.5142, 0.2387, 0.002], ["S", 0.5131, 0.2381, 0.1315], ["W", 0.0137, 0.9047, 0.0667], ["S", 0.6802, 0.571, 0.0017], ["S", 0.681, 0.5716, 0.1314], ["W", 0.0134, 0.404, 0.0665], ["S", 0.681, 0.0715, 0.0025], ["S", 0.6786, 0.0705, 0.1322], ["Ti", 0.8546, 0.4288, 0.6666], ["Ti", 0.0787, 0.6049, 0.4698], ["O", 0.7772, 0.2546, 0.4656], ["O", 0.5466, 0.0966, 0.7621], ["O", 0.2423, 0.0667, 0.5172], ["O", 0.1207, 0.298, 0.3482], ["O", 0.4688, 0.3289, 0.7248], ["O", 0.2775, 0.0329, 0.7757], ["O", 0.0722, 0.0226, 0.3421], ["Y", 0.5036, 0.8442, 0.7494], ["O", 0.8647, 0.4619, 0.7455], ["O", 0.7171, 0.9835, 0.7964], ["O", 0.0594, 0.8029, 0.6833], ["Ti", 0.1478, 0.4464, 0.6521], ["O", 0.0843, 0.1851, 0.4838], ["Ti", 0.2925, 0.3597, 0.3081], ["O", 0.2754, 0.9913, 0.3745], ["O", 0.4892, 0.6251, 0.7557], ["O", 0.0104, 0.9079, 0.4591], ["Y", 0.4006, 0.892, 0.3971], ["Ti", 0.3752, 0.4468, 0.7402], ["O", 0.355, 0.3869, 0.4618], ["Y", 0.5662, 0.4304, 0.6387], ["O", 0.4673, 0.1085, 0.2865], ["O", 0.5693, 0.6844, 0.4356], ["O", 0.4254, 0.0014, 0.5477], ["O", 0.792, 0.579, 0.6665], ["O", 0.2615, 0.5562, 0.5944], ["O", 0.8717, 0.8928, 0.7321], ["O", 0.6301, 0.2364, 0.5578], ["Y", 0.9299, 0.7218, 0.5986], ["O", 0.4254, 0.8027, 0.6557], ["O", 0.6805, 0.2727, 0.6703], ["O", 0.7067, 0.0255, 0.6867], ["Ti", 0.8259, 0.313, 0.545], ["O", 0.012, 0.4466, 0.5189], ["O", 0.1423, 0.3506, 0.8979], ["O", 0.9859, 0.3089, 0.7975], ["Y", 0.0561, 0.8037, 0.3453], ["O", 0.2017, 0.4912, 0.2745], ["O", 0.5451, 0.4176, 0.5444], ["O", 0.959, 0.9522, 0.5819], ["Y", 0.5806, 0.0454, 0.6189], ["O", 0.8334, 0.3326, 0.3413], ["O", 0.4622, 0.6215, 0.5278], ["Y", 0.7712, 0.196, 0.749], ["Ti", 0.9711, 0.0083, 0.5088], ["O", 0.359, 0.7533, 0.2277], ["O", 0.801, 0.7477, 0.8251], ["Y", 0.1972, 0.414, 0.5143], ["O", 0.2381, 0.7932, 0.4691], ["O", 0.0829, 0.5735, 0.6688], ["O", 0.8768, 0.0953, 0.2726], ["O", 0.6771, 0.5212, 0.44], ["Ti", 0.8011, 0.436, 0.291], ["Ti", 0.6194, 0.8082, 0.4993], ["O", 0.3687, 0.0067, 0.6712], ["Ti", 0.725, 0.0786, 0.4388], ["O", 0.9491, 0.3089, 0.6761], ["Y", 0.6548, 0.3197, 0.4074], ["Ti", 0.9754, 0.1127, 0.3324], ["Ti", 0.2483, 0.9049, 0.5295], ["O", 0.9871, 0.6039, 0.4076], ["O", 0.1122, 0.2777, 0.5965], ["O", 0.2551, 0.7101, 0.3431], ["O", 0.5568, 0.9166, 0.46], ["Y", 0.6864, 0.0943, 0.3035], ["O", 0.6688, 0.4505, 0.3279], ["Ti", 0.4641, 0.693, 0.606], ["O", 0.8188, 0.168, 0.5797], ["O", 0.4679, 0.2136, 0.4587], ["Ti", 0.4588, 0.2052, 0.5355], ["Y", 0.6322, 0.62, 0.3632], ["Ti", 0.5242, 0.5143, 0.4868], ["O", 0.2757, 0.2365, 0.2584], ["Ti", 0.1018, 0.2598, 0.8309], ["Ti", 0.2251, 0.8129, 0.6687], ["O", 0.0124, 0.065, 0.8348], ["O", 0.9585, 0.6683, 0.5091], ["O", 0.8505, 0.7485, 0.3799], ["O", 0.1644, 0.9368, 0.8768], ["O", 0.7564, 0.7357, 0.5128], ["O", 0.7185, 0.2785, 0.2406], ["O", 0.8549, 0.4656, 0.5915], ["O", 0.5943, 0.8651, 0.5692], ["Ti", 0.3121, 0.1018, 0.3044], ["Ti", 0.2377, 0.861, 0.8077], ["O", 0.3855, 0.2127, 0.6067], ["Y", 0.887, 0.6927, 0.7454], ["O", 0.0543, 0.7075, 0.804], ["O", 0.5297, 0.8575, 0.322], ["O", 0.5746, 0.6378, 0.6341], ["Ti", 0.4221, 0.1347, 0.7309], ["Ti", 0.3806, 0.6968, 0.2963], ["O", 0.2647, 0.7717, 0.7397], ["O", 0.2735, 0.3418, 0.8008], ["Ti", 0.8476, 0.9323, 0.7998], ["O", 0.8253, 0.0745, 0.3784], ["O", 0.1626, 0.7978, 0.5897], ["Y", 0.9088, 0.0797, 0.6457], ["O", 0.6005, 0.0992, 0.3863], ["O", 0.1774, 0.9224, 0.2678], ["O", 0.9703, 0.5917, 0.2928], ["O", 0.1709, 0.5215, 0.4364], ["O", 0.115, 0.1282, 0.6836], ["Ti", 0.2299, 0.2252, 0.6316], ["O", 0.221, 0.4784, 0.7221], ["O", 0.3626, 0.2733, 0.3544], ["O", 0.3744, 0.8399, 0.8315], ["Y", 0.2415, 0.1519, 0.4306], ["Y", 0.0736, 0.4853, 0.3532], ["O", 0.4394, 0.5585, 0.3117], ["Ti", 0.8573, 0.7085, 0.4591], ["Y", 0.0833, 0.5384, 0.7657], ["O", 0.7982, 0.987, 0.4857], ["O", 0.3386, 0.4028, 0.659], ["H", 0.2153, 0.8789, 0.244], ["H", 0.1709, 0.494, 0.2376], ["H", 0.6189, 0.2454, 0.2345], ["H", 0.4115, 0.8511, 0.217], ["H", 0.2402, 0.4072, 0.9077], ["H", 0.8115, 0.7235, 0.8623], ["H", 0.2353, 0.0027, 0.9017], ["H", 0.1165, 0.986, 0.8622]]}, "definitions": "The barrier for holes is the channel's valence edge less the insulator's, and that for electrons is the insulator's conduction edge less the channel's. By our own rule, the glass's valence edge passes over one filled level for every 20 anions, which in oxides usually puts it 0.2 to 0.7 eV under the highest, and with nitrogen can put it further. Its conduction edge passes over up to as many empty levels that are spread over fewer than ten atoms.", "run_times": ["r²SCAN and HSE06 on the channel in our DFT code, 2 runs (3 to 12 atoms): 22 to 28 s each on 16 vCPUs (AMD EPYC, Intel Xeon).", "melt, quench and vibrations of the glass with PET-MAD, 6 runs (98 atoms): 1,936 to 2,183 s each on 4 vCPUs (AMD EPYC).", "r²SCAN relaxation of the glass in our DFT code, 6 runs (98 atoms): 217 to 572 s each on 16 vCPUs (AMD EPYC, Intel Xeon).", "levels of the glass in our DFT code, once with HSE06 and twice with dielectric-dependent PBE0, 6 runs (98 atoms): 278 to 451 s each on 16 vCPUs (AMD EPYC).", "melt and quench of the film with PET-MAD, 16 runs (124 atoms): 1,839 to 3,782 s each on 4 vCPUs (AMD EPYC).", "relaxation of the sheet on the film with PET-MAD and D3, 16 runs (160 atoms): 332 to 733 s each on 4 vCPUs (AMD EPYC, Intel Xeon).", "r²SCAN+rVV10 relaxation of the stack in our DFT code, 16 runs (160 atoms): 65 to 120 s each on 16 vCPUs (AMD EPYC, Intel Xeon)."]}